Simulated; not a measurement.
{"formula": "Ni6RhCu", "space_group": "Fmmm", "property": "orbital make-up of the electronic states", "method": {"name": "r²SCAN, with Löwdin's projections of the states", "program": "our DFT code", "known_error": "In our tests on 61 crystals, our DFT code and VASP agreed within 0.05 eV on a centre and 1 point on a share nine times in ten, but another choice of orbitals often changes a share by 10 to 60% of itself, and typically moves a centre by 0.1 eV, or by 0.3 for an early metal's d and 0.7 for a metal's p."}, "notes": ["Our DFT code projects the states on free atoms' orbitals, made orthogonal by Löwdin's method, and our own script averages over energy, so counts and shares are approximate.", "A shell's centre is the mean energy of the middle 80% of its filled states, over all its element's atoms, and its marks are the means around their 10% and 90% points. Its count includes its share of the bonds, so a formally empty shell has one too.", "Energies are from the Fermi level, and states are counted down to −12 eV. A shell may have gaps between its marks, so its centre is a mean and needn't be a level. Weight in a distant band can pull a mark far out, and the centre too.", "Densities of states are of both spins, and are converged to about 5%, except beside narrow peaks and in dips. Those at the Fermi level are averaged over about 0.1 eV, so beside a steep edge they take in its tail.", "The rest of the states lies in shells that aren't named, such as most elements' outer s, or in no orbital, as between the atoms. Most metals' empty p shells aren't projected on, so their neighbours' counts and shares take in part of that weight.", "The remaining notes are on the crystal's structure and ground state.", "r²SCAN can give a metal moments that are too large, or that the real one lacks, and can choose the wrong order."], "caution": "The crystal's structure or ground state is in some doubt; see the notes after the results.", "values": {"filled_shells": {"Ni 3d": {"electrons_per_atom": 8.8, "centre_eV": -2.23, "lower_mark_eV": -4.3, "upper_mark_eV": -0.7}, "Rh 4d": {"electrons_per_atom": 8.4, "centre_eV": -3.14, "lower_mark_eV": -5.3, "upper_mark_eV": -0.7}, "Cu 3d": {"electrons_per_atom": 9.7, "centre_eV": -3.04, "lower_mark_eV": -4.6, "upper_mark_eV": -1.4}}, "states_at_the_fermi_level_per_eV_per_atom": 1.07, "mean_states_per_eV_per_atom_in_ranges_from_the_fermi_level": {"−1.5 to 0 eV": 1.77, "−0.3 to 0 eV": 1.09, "0 to 0.3 eV": 1.02, "0 to 1.5 eV": 0.64}, "shares_at_the_fermi_level_percent": {"Ni 3d": 77, "Rh 4d": 11, "Cu 3d": 4, "the rest": 8}, "states_at_the_fermi_level_per_eV_per_atom_of_its_element": {"Ni 3d": 1.09, "Rh 4d": 0.91, "Cu 3d": 0.33}}, "structure": {"cell": {"a": 5.013, "b": 7.076, "c": 10.048}, "sites": [["Ni", "8i", 0, 0, 0.2512], ["Ni", "16j", 0.25, 0.25, 0.1295], ["Rh", "4a", 0, 0, 0], ["Cu", "4b", 0, 0, 0.5]], "relaxed_in": "r²SCAN", "starting_structure": "a calculated one from the Alexandria database"}, "ground_state": {"method": "r²SCAN", "program": "our DFT code", "energy_above_hull_meV_per_atom": 29, "magnetic_order": "ferromagnetic"}, "notes_on_the_results": {"notes": ["Within 1.5 eV of the Fermi level the density of states, per eV and atom and averaged over about 0.1 eV, is highest (2.57) at −1.45 eV. Within 1.5 eV of the Fermi level it is lowest (0.30) at +1.15 eV.", "The remaining notes are on the crystal's structure and ground state.", "The ground state leaves out spin–orbit coupling, which is strong on Rh, and can change or remove the moments, and with them the order and any gap."]}, "run_times": {"this_property": ["Our DFT code, r²SCAN single point with density of states (8 atoms, 9×9×9 k-mesh, 17×17×17 k-mesh for the density of states, spin-polarised): 61 s on 16 vCPUs (AMD EPYC)."]}}